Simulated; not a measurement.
{"formula": "LuHSe", "space_group": "P-6m2", "property": "band gap", "method": {"name": "HSE06, without phonons or spin–orbit coupling, but for the values that name the coupling", "program": "dft", "known_error": "In our tests on 150 semiconductors to which it gave 1 to 4 eV, HSE06 missed the measured gap by 0.3 eV on average, and was up to about 1 eV too narrow in ionic ones."}, "caution": "The crystal's structure or ground state is in some doubt; see the notes after the results.", "structure": {"cell": {"a": 3.738, "c": 3.836}, "sites": [["Lu", "1a", 0, 0, 0], ["H", "1c", "1/3", "2/3", 0], ["Se", "1f", "2/3", "1/3", 0.5]], "relaxed_in": "r²SCAN", "starting_structure": "a calculated one from the Materials Project"}, "values": {"band_gap_eV": 2.17, "gap_type": "indirect", "valence_top_at": "A", "conduction_bottom_at": "Γ", "least_direct_gap_eV": 2.71, "least_direct_gap_at": "A", "band_gap_with_spin_orbit_eV": 2.14}, "ground_state": {"method": "r²SCAN", "program": "dft", "energy_above_hull_meV_per_atom": 0, "band_gap_eV": 1.89, "magnetic_order": "none"}, "notes_on_the_results": {"notes": ["The gap with spin–orbit coupling is HSE06's, less the 0.03 eV that the coupling takes from the gap in r²SCAN on this structure.", "The remaining notes are on the crystal's structure and ground state.", "Learned potentials relaxed some other structures of this formula and put them higher, and DFT didn't calculate them, so one may still be lower."]}, "run_times": {"this_property": ["HSE06 single point with band energies (3 atoms, 6×6×6 k-mesh, bands at 1 k-point): 8 s on 16 vCPUs (AMD EPYC).", "r²SCAN+SOC single point with band energies (3 atoms, 6×6×6 k-mesh, with a search for the band edges over many further k-points): 17 s on 4 vCPUs (Intel Xeon).", "Together these used 3.3 vCPU-minutes.", "Of these, the runs added for a study of the band edges with spin–orbit coupling (methods run: r²SCAN+SOC) used 68 vCPU-seconds.", "A calculation may also rest on runs that weren't added for it."]}}